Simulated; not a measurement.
{"formula": "Li2Cu2US4", "space_group": "C2/m", "property": "magnetic ground state among collinear orders", "method": {"name": "r²SCAN", "program": "dft", "known_error": "On compounds of Ce, Yb and the actinides in our tests, it told rightly whether a magnet has a net moment or is an antiferromagnet in 29 of 41, and gave moments to 30 of 43 that have no magnetic order. Its competing phases and elements may have used any of our builds. Put on one zero, their energies agreed within 0.13 meV per atom in nine of ten, but about one magnetic run in fifty ended in another state."}, "notes": ["The moments are spins alone, and a site's is that within a sphere whose radius is about 0.4 of its atom's shortest bond.", "A label such as S1 counts that element's sites, in the structure's order.", "The values with spin–orbit coupling rest on a further run, with no atom moved and the spins started along c. All the others leave it out. A small change in an actinide's spin doesn't show that the coupling matters little.", "A partly filled 5f shell has several states in r²SCAN, and a calculation can end in one that is up to 0.1 eV per atom above the lowest, with another gap and another ranking of the magnetic orders.", "The moments on uranium are the spins alone, without the orbital moment, which opposes the spin and is usually as large or larger. The real moments on uranium, and their order, may be quite different, or they may vanish.", "r²SCAN puts the filled 5f levels of uranium too high and the empty ones too low, so the real gap may be much wider than r²SCAN's.", "The ground state's two gaps alone don't show whether spin–orbit coupling has inverted the bands.", "With spin–orbit coupling a gap in r²SCAN is usually too narrow, unless the bands are inverted, so it needn't be nearer the real one than the gap without."], "caution": "Some of these results are doubtful; see the notes after them.", "structure": {"cell": {"a": 13.805, "b": 3.777, "c": 7.549, "beta": 121.14}, "sites": [["Li", "4i", 0.141, 0, 0.7241], ["Cu", "4i", 0.3234, 0, 0.6157], ["U", "2a", 0, 0, 0], ["S", "4i", 0.2269, 0, 0.2528], ["S", "4i", 0.4848, 0, 0.2451]], "relaxed_in": "r²SCAN", "starting_structure": "a calculated one from the Alexandria database"}, "values": {"magnetic_order": "antiferromagnetic", "kind_of_order_is_decided_in_this_method": true, "net_moment_μB_per_formula_unit": 0.0, "site_moments_μB": {"U": [1.92, -1.92], "S1": [0.03, -0.03], "S2": [0.03, -0.03]}, "with_spin_orbit": {"sizes_of_spin_moments_μB": {"U": 1.78}}, "without_it_on_the_same_k_points": {"sizes_of_spin_moments_μB": {"U": 1.92}}}, "ground_state": {"method": "r²SCAN", "program": "dft", "energy_above_hull_meV_per_atom": 24}, "notes_on_the_results": {"notes": ["By their coarse meshes of k-points, the list's energies can be several meV off.", "Spins are parallel out to 3.78 Å, and opposed in all of the U–U pairs at 7.16 Å and in all at 7.37 Å. The spins form alternating (100) layers, 5.9 Å apart.", "This is the lowest state found from nine collinear starts. The list's distances and energies, per U, are from rougher runs with fewer k-points, on the structure relaxed from parallel spins. With the full k-points, and relaxed only where that promised a gain, this state lies 1.2 meV per U below parallel spins. Relaxing this order promised next to no gain, so its structure is the one to which the parallel start relaxed. The list leaves out further states, from −0.5 up."]}}